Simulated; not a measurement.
{"formula": "InGa7As8", "space_group": "F-43m", "property": "doping limits", "method": {"name": "r²SCAN supercells of the charged native defects, at one k-point, corrected for their size, and set against HSE06's band edges", "program": "VASP 6.6.1, with our DFT code for the band edges and the permittivity, and pydefect 0.10.1 for the correction", "known_error": "Where two crystals' limits differed by 0.75 eV or more, the one with the lower value had reached the higher measured carrier density in 26 of 26 p-type pairs, mostly against three oxides, and 36 of 47 n-type ones, and in wide gaps the limits can be too hopeful by 0.7 eV or more."}, "notes": ["The limits are from vacancies of In, Ga and As; interstitial In, Ga and As; the antisites As on Ga, As on In, Ga on As, Ga on In, In on As and In on Ga. Net charges are in brackets, with any spin. With its electrons paired, each is taken at its usual charges, or, if it has none, at growing charges of both signs, up to one that is too great for it, and beyond 4 only as far as its ions' full charges lead. Unpaired electrons are tried where one of those states has a level for them. A listed state needn't be the defect's stable one anywhere in the gap, and at a high charge may include carriers that the host traps beside it. The supercell has 64 atoms, and its images lie 11.4 Å apart. There, at one mean-value k-point, away from Γ, VASP relaxed 62 defect structures with PBEsol, and then, with r²SCAN, each defect's best at each charge that it held. A relaxation stops, often at its first step in the second functional, once it is predicted to gain under 4 meV more in the first or 8 meV in the second, and that gain is counted. One that runs out of steps may have up to 50 meV left. The size correction (after Kumagai and Oba) uses a static permittivity of 14.1.", "A limit is the Fermi level at which the first of these native defects costs nothing, and says nothing of whether a dopant dissolves or is shallow."], "structure": {"cell": {"a": 11.448}, "sites": [["In", "4a", 0, 0, 0], ["Ga", "4b", 0.5, 0.5, 0.5], ["Ga", "24g", 0.0001, 0.25, 0.25], ["As", "16e", 0.1298, 0.1298, 0.1298], ["As", "16e", 0.625, 0.625, 0.625]], "relaxed_in": "r²SCAN", "starting_structure": "an ordered model of a disordered alloy, made by putting other elements into a structure from the Materials Project or the Crystallography Open Database and relaxing it with the learned potential PET-OMat"}, "values": {"host_band_gap_eV": 1.05, "p_type_limit_above_valence_band_eV": -0.75, "n_type_limit_below_conduction_band_eV": -0.53, "growth_for_these_limits": "the best for each doping"}, "ground_state": {"method": "r²SCAN", "program": "our DFT code", "energy_above_hull_meV_per_atom": 14, "magnetic_order": "none"}, "notes_on_the_results": {"notes": ["Aligned by the mean electrostatic potential, HSE06's valence-band top lies 0.16 eV below r²SCAN's, and its conduction-band bottom 0.23 eV above r²SCAN's, whose gap is 0.66 eV with the supercell's settings. The chemical potentials are bounded by the crystal's competing phases, calculated in our DFT code with r²SCAN at 0 K. Any lower form of its own formula is ignored. These energies put the crystal 14 meV per atom above its competing phases of other formulas, which is within the functional's error, so it is taken as level with them, which narrows the chemical potentials' range or fixes them.", "p-type limit: −0.75 eV, counted from the valence-band top into the gap, and so inside the band. Only with the Fermi level there would interstitial Ga (3+) and As on In (2+) cost nothing. This is with chemical potentials, counted from the elements at 0 K, of −0.04 eV for In, −0.17 eV for Ga and −0.74 eV for As, in equilibrium with solid GaAs from the Materials Project and solid InAs from the Materials Project.", "In that growth, with the Fermi level at the valence-band top, the formation energies, in the order in which the donors would pin it, are 2.24 eV for interstitial Ga (3+), 1.49 eV for As on In (2+), 2.47 eV for interstitial In (3+), 2.01 eV for As on Ga (2+), 2.19 eV for interstitial Ga (2+, spin 1/2), 3.90 eV for interstitial As (3+), 1.41 eV for the As vacancy (+), 1.93 eV for As on In (+, spin 1/2), 4.06 eV for interstitial As (2+, spin 1/2), 2.15 eV for interstitial Ga (+), 2.26 eV for As on Ga (+, spin 1/2), 3.11 eV for interstitial In (+) and 3.29 eV for interstitial As (+). Where a defect costs more at a greater charge, by these energies it never takes that charge with the Fermi level in the gap. Interstitial Ga (3+) has 4 As at 2.44 Å.", "n-type limit: −0.53 eV, counted from the conduction-band bottom into the gap, and so inside the band. Only with the Fermi level there would the In vacancy (3−) and Ga on As (2−) cost nothing. This is with chemical potentials, counted from the elements at 0 K, of −0.22 eV for In, −0.34 eV for Ga and −0.57 eV for As, in equilibrium with solid GaAs from the Materials Project and solid InAs from the Materials Project.", "In that growth, with the Fermi level at the conduction-band bottom, the formation energies, in the order in which the acceptors would pin it, are 1.59 eV for the In vacancy (3−), 1.06 eV for Ga on As (2−), 1.68 eV for the Ga vacancy (3−), 2.01 eV for the As vacancy (3−), 1.70 eV for In on As (2−), 1.78 eV for the As vacancy (2−, spin 1/2), 2.03 eV for the Ga vacancy (2−, spin 1/2), 1.55 eV for Ga on As (−, spin 1/2), 4.81 eV for interstitial As (3−), 1.72 eV for the As vacancy (−), 1.80 eV for In on As (−, spin 1/2), 4.72 eV for interstitial As (2−, spin 1/2) and 3.70 eV for interstitial As (−). Where a defect costs more at a greater charge, by these energies it never takes that charge with the Fermi level in the gap. Around the In vacancy (3−), its 4 nearest As (at first 2.57 Å away) move about 0.4 Å inwards.", "The As vacancy (3+), the As vacancy (2+) and interstitial In (2+) are left out, since each doesn't hold that charge here, and takes electrons from the valence band or from distant atoms. Ga on In (2−), Ga on In (−), In on Ga (2−) and In on Ga (−) are left out, since each doesn't hold that charge here, and gives electrons to the conduction band or to distant atoms. Whether a defect holds a charge was tested only in PBEsol or r²SCAN, so a state that is left out might be held with the Fermi level between r²SCAN's band edge and HSE06's. Both limits lie beyond r²SCAN's own band edges, so such a state could pin the Fermi level sooner. A hole or an electron in a wide orbital that is made of a band's own states is taken to move with that band's edge from r²SCAN to HSE06. The formation energies above include that change, which is 0.32 eV for interstitial Ga (3+), 0.16 eV for interstitial Ga (2+, spin 1/2), 0.16 eV for the Ga vacancy (2−, spin 1/2) and 0.16 eV for Ga on As (−, spin 1/2). Far inside a band, a charge state that wasn't calculated can form first. So may one that the defect doesn't hold at the band's edge. Such a limit can therefore be too hopeful, by up to about 1 eV.", "The remaining notes are on the crystal's structure and ground state.", "At its size, the gap in r²SCAN is typically 20 to 40% too narrow, by our tests, and can be under half the real one."]}, "run_times": {"this_property": ["Our DFT code, r²SCAN single point (16 atoms, 3×3×3 k-mesh): 6 s on 4 vCPUs (AMD EPYC).", "Our DFT code, HSE06 single point (16 atoms, 4×4×4 k-mesh): 68 s on 16 vCPUs (AMD EPYC).", "Our DFT code, r²SCAN single point with band energies (16 atoms, 4×4×4 k-mesh, bands at 4 k-points): 10 s on 4 vCPUs (AMD EPYC).", "Our DFT code, r²SCAN DFPT Γ-point phonons, permittivity and Born charges with their ground state (16 atoms, 5×5×5 k-mesh, 5×5×5 k-mesh for the density and further k-points of its own for the field's response): 1.9 min on 16 vCPUs (AMD EPYC).", "pydefect, finite-size charge corrections, 88 runs: 2 to 4 s each on 4 vCPUs, summing to 3.9 min.", "Its runs, timed or not, include those on the perfect crystal, and any on an element, but not those behind its hull of competing phases."]}}